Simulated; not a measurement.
{"formula": "AgCrTe4", "space_group": "P2/m", "property": "magnetic ground state among collinear orders", "method": {"name": "r²SCAN+rVV10", "program": "dft", "known_error": "On metals of V to Ni other than oxides and halides in our tests, it told rightly whether a magnet has a net moment or is an antiferromagnet in 82 of 96, made strong magnets' net moments 14% too large on average, and gave moments to 13 of 22 that have no magnetic order. Its competing phases and elements may have used any of our builds. Put on one zero, their energies agreed within 0.13 meV per atom in nine of ten, but about one magnetic run in fifty ended in another state."}, "notes": ["The moments are spins alone, and a site's is that within a sphere whose radius is about 0.4 of its atom's shortest bond.", "A label such as Te1 counts that element's sites, in the structure's order.", "The values with spin–orbit coupling rest on a further run, with no atom moved and the spins started along c. All the others leave it out.", "Plain r²SCAN's moments in the antiferromagnetic metals that we tested were about right where the measured ones are large, but 1 to 2 μB too high where those are about 2 μB or less. Plain r²SCAN also gives moments, small or large, to many metals that have no magnetic order."], "caution": "Some of these results are doubtful; see the notes after them.", "values": {"magnetic_order": "antiferromagnetic", "kind_of_order_is_decided_in_this_method": true, "net_moment_μB_per_formula_unit": 0.0, "site_moments_μB": {"Cr": [3.1, -3.1], "Te1": [0.12, -0.12], "Te2": [0.11, -0.11]}, "with_spin_orbit": {"sizes_of_spin_moments_μB": {"Cr": 3.1}}, "without_it_on_the_same_k_points": {"sizes_of_spin_moments_μB": {"Cr": 3.1}}, "list_of_orders": [{"order": "the ground state's order (spins opposed in none of the Cr–Cr pairs at 4.08 Å, all at 5.48 Å and all at 7.40 Å)", "energy_meV_per_magnetic_atom": -45}, {"order": "spins opposed in none of the Cr–Cr pairs at 4.08 Å, all at 5.48 Å and none at 7.40 Å", "energy_meV_per_magnetic_atom": -41}, {"order": "spins opposed in all of the Cr–Cr pairs at 4.08 Å, none at 5.48 Å and none at 7.40 Å", "energy_meV_per_magnetic_atom": -15.6}, {"order": "spins opposed in none of the Cr–Cr pairs at 4.08 Å, none at 5.48 Å and all at 7.40 Å", "energy_meV_per_magnetic_atom": -7.3}, {"order": "parallel spins", "energy_meV_per_magnetic_atom": 0}]}, "structure": {"cell": {"a": 5.479, "b": 4.084, "c": 7.403, "beta": 91.35}, "sites": [["Ag", "1a", 0, 0, 0], ["Cr", "1f", 0, 0.5, 0.5], ["Te", "2m", 0.2933, 0, 0.3797], ["Te", "2n", 0.2275, 0.5, 0.8284]], "relaxed_in": "r²SCAN+rVV10", "starting_structure": "a calculated one, made by putting other elements into a structure from the Materials Project or the Crystallography Open Database and relaxing it with the learned potential PET-OMat"}, "ground_state": {"method": "r²SCAN+rVV10", "program": "dft", "energy_above_hull_meV_per_atom": 32}, "notes_on_the_results": {"notes": ["By their coarse meshes of k-points, the list's energies can be several meV off.", "Spins are parallel out to 4.08 Å, and opposed in all of the Cr–Cr pairs at 5.48 Å and in all at 6.83 Å. The spins form alternating (1 0 −1) layers, 4.5 Å apart.", "This is the lowest state found from eight collinear starts. The list's distances and energies, per Cr, are from rougher runs with fewer k-points, on the structure relaxed from parallel spins. With the full k-points, and relaxed only where that promised a gain, this state lies 45 meV per Cr below parallel spins. Relaxing this order promised next to no gain, so its structure is the one to which the parallel start relaxed. The list leaves out further states, from +16.3 up."]}}